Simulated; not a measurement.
{"formula": "Ta2Se", "space_group": "P4/nmm", "property": "Bader charges", "method": {"name": "r²SCAN+rVV10, with Bader's analysis of the density", "program": "our DFT code", "known_error": "In our tests on over 100 crystals, our DFT code's and VASP's mean charges of an element differed by 0.01 e in the median, and by about 0.3 e at most, in perchlorates, where our DFT code's match a calculation with all the electrons."}, "notes": ["Sites are numbered by element in the order of the structure's list, and are given only where an element's atoms differ by 0.05 e or more.", "A Bader charge is not an oxidation state: in a salt it's usually smaller, and in an alloy it also counts how the atoms share the space.", "Our own script averages the atoms' charges, and gives any maximum of the density on a bond between two like atoms of a non-metal or metalloid to those atoms.", "Electrons between the atoms, as in an electride, count as an atom's unless the density has a maximum there.", "The values leave out spin–orbit coupling."], "caution": "The crystal's structure or ground state is in some doubt; see the notes after the results.", "structure": {"origin_choice": 2, "cell": {"a": 3.367, "c": 9.984}, "sites": [["Ta", "2c", 0.25, 0.25, 0.0763], ["Ta", "2c", 0.25, 0.25, 0.7605], ["Se", "2c", 0.25, 0.25, 0.3605]], "relaxed_in": "r²SCAN+rVV10", "starting_structure": "a measured one from the Crystallography Open Database"}, "values": {"mean_charges_e": {"Ta": 0.49, "Se": -0.98}, "charges_of_unlike_sites_e": {"Ta1": 0.31, "Ta2": 0.67}, "mean_basin_volumes_Å3": {"Ta": 16.4, "Se": 23.7}}, "ground_state": {"method": "r²SCAN+rVV10", "program": "our DFT code", "energy_above_hull_meV_per_atom": 0, "magnetic_order": "none"}, "notes_on_the_results": {"notes": ["The remaining notes are on the crystal's structure and ground state.", "Learned potentials relaxed some other structures of this formula and put them higher, and DFT didn't calculate them, so one may still be lower."]}, "run_times": {"this_property": ["Our DFT code, r²SCAN+rVV10 single point with Bader charges (6 atoms, 768 k-points): 21 s on 4 vCPUs (AMD EPYC)."]}}